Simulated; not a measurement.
{"formula": "YRuRh2Ga4", "space_group": "R-3m", "property": "Mössbauer parameters", "of": {"nucleus": "99Ru"}, "method": {"name": "r²SCAN", "program": "dft", "known_error": "In our tests its isomer shifts missed 11 measured ones by 0.06 mm/s on average, of a range of 1.9."}, "notes": ["The parameters are for atoms at rest. Velocities are for the γ ray of 89.4 keV. The coupling is eQVzz, for the excited level's tabulated quadrupole moment Q of +231 mb (Stone, IAEA, INDC(NDS)-0833, 2021).", "The isomer shift is against Ru metal, from the density at the nucleus by a straight line that is fitted to the measured shifts of 11 sites. Four of those are complex ions, which we calculated in salts of our own choice. We haven't compared this nucleus's calculated couplings with measured ones."], "values": {"sites": {"Ru": {"isomer_shift_mm_per_s": -0.66, "quadrupole_coupling_mm_per_s": -0.19, "Vzz_1e21_V_per_m2": -2.44, "asymmetry": 0, "Vzz_axis": "along c (towards a neighbouring Ga)"}}}, "structure": {"cell": {"a": 4.185, "c": 25.702}, "sites": [["Y", "3a", 0, 0, 0], ["Ru", "3b", 0, 0, 0.5], ["Rh", "6c", 0, 0, 0.2385], ["Ga", "6c", 0, 0, 0.1327], ["Ga", "6c", 0, 0, 0.4015]], "relaxed_in": "r²SCAN", "starting_structure": "a calculated one from the Alexandria database"}, "ground_state": {"method": "r²SCAN", "program": "dft", "energy_above_hull_meV_per_atom": 55, "magnetic_order": "none"}, "notes_on_the_results": {"notes": ["By Löwdin's projections, Ru's d orbitals hold 7.61 electrons, and dxy + dx²−y² − (dxz + dyz)/2 − dz² is −0.01, with z along the axis of Vzz. These counts move charge from anions to cations, so they compare only between sites with like neighbours, and to about 0.03 electron. A positive imbalance makes Vzz more positive, but uneven p orbitals, which aren't counted, often outweigh it."]}, "run_times": {"this_property": ["r²SCAN single point with electric field gradients (8 atoms, 3,200 k-points): 15 s on 16 vCPUs (AMD EPYC).", "r²SCAN single point with electric field gradients (8 atoms, 1,350 k-points): 24 s on 4 vCPUs (AMD EPYC).", "r²SCAN single point (8 atoms, 722 k-points): 21 s on 4 vCPUs (AMD EPYC).", "Together these used 7.0 vCPU-minutes."]}}